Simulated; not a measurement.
{"formula": "CdIn2S4", "space_group": "Fd-3m", "property": "an insulator's quasiparticle gap, as photoemission measures it", "method": {"name": "G₀W₀, starting from the crystal as relaxed in r²SCAN", "program": "dft", "settings": {"start": "HSE06"}, "as_run": ["G₀W₀ from HSE06, by the DFT code, on the structure that r²SCAN relaxed in the DFT code, with the screening's full dependence on frequency and without spin–orbit coupling or phonons."], "by_quantity": ["band gap, least direct gap: G₀W₀ from HSE06"], "in_general": "One step of many-body perturbation theory corrects a starting functional's band edges for screened exchange and correlation. Excitons, phonons and spin–orbit coupling, which usually lower absorption edges, are left out. Started from r²SCAN it averaged 0.1 eV above 24 simple solids' measured gaps, and started from HSE06 0.3, scattering by 0.2. From r²SCAN, shallow filled d levels left gaps too narrow, by 1.4 eV in CuCl and 0.5 in ZnO, probably partly because our basis is incomplete. The DFT code calculates the quasiparticle levels. Our own scripts extrapolate them in plane waves and k-points, interpolate the corrections onto the crystal's denser bands, and for heavy atoms may estimate spin–orbit coupling from its effect in r²SCAN.", "caveats": ["It is calculated as a normal spinel, with all the Cd on the tetrahedral sites. Real samples can be partly inverted."]}, "notes": ["G₀W₀ from HSE06, by the DFT code, on the structure that r²SCAN relaxed in the DFT code, with the screening's full dependence on frequency and without spin–orbit coupling or phonons."], "caution": "Some of these results are doubtful; see the notes after them.", "structure": {"origin_choice": 2, "cell": {"a": 10.918}, "sites": [["Cd", "8a", 0.125, 0.125, 0.125], ["In", "16d", 0.5, 0.5, 0.5], ["S", "32e", 0.2595, 0.2595, 0.2595]], "relaxed_in": "r²SCAN", "starting_structure": "a measured one from the Crystallography Open Database"}, "values": {"band_gap_by_G₀W₀_from_HSE06_in_eV": 2.61, "least_direct_gap_by_G₀W₀_from_HSE06_in_eV": 2.75, "excess_of_the_least_direct_gap_over_the_band_gap_by_G₀W₀_from_HSE06_in_eV": 0.14}, "notes_on_the_results": {"notes": ["Band gap by G₀W₀: 2.61 eV, indirect, from a point near k = (0.6, 0.6, 0) to Γ. The least direct gap is 2.75 eV, at Γ. Here k is in the reciprocal axes of the conventional cell.", "In HSE06, G₀W₀'s two edge states lie 2.22 eV apart. With bare exact exchange in place of HSE06's exchange and correlation they would lie 8.2 eV apart, so screening takes back 5.5 eV. The quasiparticles' weights Z are 0.78 at the top and 0.82 at the bottom.", "Convergence: 16 k-points, with the screening and the empty bands cut off at 100 eV, give an unconverged 2.50 eV. Extrapolating the mesh, from 8 and 16 points, changes that by +0.06 eV. Extrapolating the basis, by runs with harder PAW files and cutoffs of up to 260 eV on a coarser mesh, from r²SCAN, and by a remainder that is fitted to higher cutoffs in small cells, changes it by +0.05 eV. An edge lies between the mesh's points, where the correction is interpolated. The numerical error is about ±0.07 eV, mostly from the k-mesh.", "Spin–orbit coupling changes r²SCAN's gap by under 0.02 eV."], "on_the_method": {"caveats": ["An edge lies between the mesh's points, where the correction is interpolated. The numerical error is about ±0.07 eV, mostly from the k-mesh."], "uncertainty_of_the_calculation": {"band gap": "0.07 eV"}}}, "run_times": {"this_calculation": ["G₀W₀@HSE06 quasiparticle energies with their ground state, 2 runs (14 atoms, 809 bands, 100 eV screening cutoff): 30 min (2×2×2 k-mesh) and 78 min (16 k-points) on 4 vCPUs (Intel Xeon).", "G₀W₀@r²SCAN quasiparticle energies with their ground state, 3 runs (14 atoms, 1 k-point): from 14 s (809 bands, 100 eV screening cutoff) to 5.1 min (1,652 bands, 165 eV screening cutoff) on 4 vCPUs (AMD EPYC), summing to 6.3 min.", "G₀W₀@r²SCAN quasiparticle energies with their ground state (14 atoms, 1 k-point, 3,184 bands, 260 eV screening cutoff): 2.4 min on 16 vCPUs (AMD EPYC).", "r²SCAN single point with band energies, 2 runs (14 atoms, 3×3×3 k-mesh): 5 s (bands at 1 k-point) and 5 s (bands at 2 k-points) on 4 vCPUs (Intel Xeon).", "r²SCAN+SOC single point with band energies (14 atoms, 3×3×3 k-mesh, with a search for the band edges over many further k-points): 79 s on 16 vCPUs (AMD EPYC).", "Together these used 8.6 vCPU-hours."]}}